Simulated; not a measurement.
{"formula": "RbLaVS4", "space_group": "P-1", "property": "refractive index and optical absorption", "method": {"name": "r²SCAN+rVV10 by independent particles, moved to HSE06's gap, without excitons, local fields, phonons or spin–orbit coupling", "program": "dft", "known_error": "We have no test on magnets, and in our tests on 54 other crystals with direct gaps over 1.2 eV, it missed the refractive index measured below the gap by 3% on average."}, "notes": ["HSE06 can open a false gap in a magnetic chalcogenide, pnictide or intermetallic compound of V, Cr, Fe, Co or Ni that is really a metal, or make a real gap far too wide: in one of our tests three times the measured one.", "The onsets share the error of HSE06's gap. In our tests on 44 magnetic insulators of 3d metals, HSE06 missed the measured gap, mostly an edge of absorption, by 0.7 eV on average, and was usually too wide.", "Coordinates of k are in the reciprocal axes of the conventional cell.", "The remaining notes are on the crystal's structure and ground state.", "r²SCAN+rVV10 can choose the wrong magnetic order, or give one to a crystal that really has none."], "caution": "Some of these results are doubtful; see the notes after them.", "structure": {"cell": {"a": 6.677, "b": 6.721, "c": 8.969, "alpha": 71.54, "beta": 89.46, "gamma": 86.32}, "sites": [["Rb", "2i", 0.2489, 0.2731, 0.435], ["La", "2i", 0.2217, 0.2292, 0.9512], ["V", "2i", 0.2563, 0.782, 0.8167], ["S", "2i", 0.006, 0.9875, 0.2282], ["S", "2i", 0.23, 0.596, 0.0656], ["S", "2i", 0.2549, 0.5889, 0.6628], ["S", "2i", 0.4983, 0.9982, 0.7916]], "relaxed_in": "r²SCAN+rVV10", "starting_structure": "a calculated one from the Alexandria database"}, "values": {"refractive_index_at_long_wavelengths": 2.32, "electronic_permittivity": 5.38, "refractive_index_at_589_nm": 2.33, "refractive_index_at_589_nm_by_polarisation": {"at 35° from a": 1.95, "at 53° from c": 2.3, "at 45° from c": 2.73}, "birefringence_at_long_wavelengths": 0.296, "birefringence_at_589_nm": 0.775, "abbe_number": null, "onset_of_direct_absorption_at_1_per_μm_eV": 1.87, "onset_above_band_gap_eV": 0.09, "onset_of_direct_absorption_at_10_per_μm_eV": 1.97, "direct_absorption_at_589_nm_per_μm": 21, "efficiency_of_an_ideal_solar_cell_0.5_μm_thick_by_direct_absorption_percent": 23.4}, "ground_state": {"method": "r²SCAN+rVV10", "program": "dft", "energy_above_hull_meV_per_atom": 62, "magnetic_order": "ferromagnetic", "kind_of_order_is_decided_in_this_method": false}, "notes_on_the_results": {"notes": ["Every transition is moved up by 1.52 eV, which makes the least direct gap 1.87 eV, as in HSE06. The band gap in HSE06 is 1.78 eV, and without phonons nothing is absorbed between the two.", "The transition across r²SCAN+rVV10's least direct gap, at a point near k = (0.36, 0.28, 0.4), is weak: its Kane energy 2|p|²/m is 0.02 eV, as a mean over polarisations. No transition at that point up to 3.0 eV higher has a mean Kane energy of 1 eV.", "The polarisations' onsets lie close together: their spread, from where one reaches 1 per μm to where all do, is 0.08 eV.", "Up to 9 eV, the mean ε₂, smoothed by 0.1 eV, has peaks of 3.3 at 2.1 eV, 2.0 at 2.5 eV and 6.1 at 5.1 eV.", "Light of 589 nm lies above the direct gap, so the index there is the real part of a complex one, which we haven't tested and which can change fast with the wavelength. The mean index doesn't rise from 656 nm to 486, where it is 2.93 and 2.09, so it has no Abbe number.", "Sunlight (AM1.5G) offers 20.3 mA/cm² above the band gap of 1.78 eV, of which a film 500 nm thick on a mirror, with no reflection at its front, absorbs 17.2 by direct transitions. With only the radiative loss of a perfect absorber with that gap, a film's efficiency would be 23.4%. That is as uncertain as the absorption near the edge.", "The shift exceeds the gap that it corrects, so the strength of the absorption near the edge is uncertain. Where that absorption is strong, the index is uncertain too, even at long wavelengths. In a magnet one shift for all transitions is crude, and those within an ion's own shell, which colour many such crystals, are missing. r²SCAN+rVV10 misplaces the f levels of La, so the transitions from or to them are unreliable.", "The remaining notes are on the crystal's structure and ground state.", "The crystal's relaxation began in space group P2_1/m with 14 atoms in the primitive cell, and didn't keep that symmetry.", "The magnetic order is undecided, since an order that lay near or below parallel spins in rougher runs has no final run on this structure.", "Calculated moments can open a gap as narrow as this crystal's in one that is really a metal, as r²SCAN's do in TaSe₂, though a real gap may also be wider."]}, "run_times": {"this_property": ["HSE06 single point with band energies (14 atoms, 18 k-points, bands at 8 k-points, spin-polarised): 41 s on 16 vCPUs (Intel Xeon).", "r²SCAN+rVV10 single point with independent-particle optics (14 atoms, 120 k-points, 60-point k-mesh for the optics, 161 bands, k·p interpolation between the k-points, spin-polarised): 83 s on 16 vCPUs (Intel Xeon).", "r²SCAN+rVV10 single point with independent-particle optics (14 atoms, 120 k-points, 1 k-point for the optics, 53 empty bands, spin-polarised): 55 s on 16 vCPUs (AMD EPYC).", "Together these used 48 vCPU-minutes."]}}